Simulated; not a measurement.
{"formula": "BaBeF4", "space_group": "Pnma", "property": "Raman spectrum", "method": {"name": "harmonic modes at Γ, from force constants, Born charges and Raman tensors by perturbation theory in r²SCAN, with Placzek's formula for a powder's areas at 532 nm and 300 K, off resonance", "program": "The DFT code, with our own scripts for the modes, their symmetries and their areas", "known_error": "In our tests on 40 insulators, half of 110 measured Raman lines were met within 1.4%, and nine in ten within 7%; the line of largest area was the one that is measured strongest in 8 of 10 crystals (whose spectra we took from memory), and no efficiency was set against a measured one."}, "notes": ["Strongest means of largest area. Widths aren't calculated, and a narrow line may stand taller.", "Only a few kinds of bond are examined in naming a mode's motion, so it may also stretch others.", "The remaining notes are on the crystal's structure and ground state.", "The gap of a halide in r²SCAN is typically 25 to 35% too narrow, by our tests."], "caution": "Some of these results are doubtful; see the notes after them.", "structure": {"cell": {"a": 8.874, "b": 5.261, "c": 7.042}, "sites": [["Ba", "4c", 0.1874, 0.25, 0.1544], ["Be", "4c", 0.0539, 0.25, 0.6937], ["F", "4c", 0.1738, 0.25, 0.5361], ["F", "4c", 0.389, 0.25, 0.8715], ["F", "8d", 0.08, 0.0121, 0.8211]], "relaxed_in": "r²SCAN", "starting_structure": "a measured one from the Crystallography Open Database"}, "values": {"lines_allowed_by_symmetry": 36, "strongest_line_cm-1": 574, "strongest_line_percent_of_area": 23, "strongest_line_efficiency_1e-9_per_cm_per_sr": 6.4, "total_efficiency_1e-9_per_cm_per_sr": 28, "lines": [{"frequency_cm-1": 35, "symmetry": "Ag", "area_percent_of_strongest": null, "kinetic_energy_and_motion": "F 80%, Ba 18%"}, {"frequency_cm-1": 41, "symmetry": "B3g", "area_percent_of_strongest": null, "kinetic_energy_and_motion": "Ba 73%, F 27%"}, {"frequency_cm-1": 65, "symmetry": "B1g", "area_percent_of_strongest": "<1", "kinetic_energy_and_motion": "Ba 86%"}, {"frequency_cm-1": 78, "symmetry": "Ag", "area_percent_of_strongest": 15, "kinetic_energy_and_motion": "Ba 86%"}, {"frequency_cm-1": 98, "symmetry": "Ag", "area_percent_of_strongest": 2, "kinetic_energy_and_motion": "Ba 83%, F 17%"}, {"frequency_cm-1": 100, "symmetry": "B2g", "area_percent_of_strongest": "<1", "kinetic_energy_and_motion": "Ba 70%, F 25%"}, {"frequency_cm-1": 101, "symmetry": "B1g", "area_percent_of_strongest": 2, "kinetic_energy_and_motion": "F 99%; turns BeF₄ groups"}, {"frequency_cm-1": 103, "symmetry": "B3g", "area_percent_of_strongest": 2, "kinetic_energy_and_motion": "F 75%, Ba 25%; turns BeF₄ groups"}, {"frequency_cm-1": 117, "symmetry": "B2g", "area_percent_of_strongest": 6, "kinetic_energy_and_motion": "F 90%; turns BeF₄ groups"}, {"frequency_cm-1": 139, "symmetry": "B3g", "area_percent_of_strongest": 12, "kinetic_energy_and_motion": "F 95%; turns BeF₄ groups"}, {"frequency_cm-1": 139, "symmetry": "B1g", "area_percent_of_strongest": 1, "kinetic_energy_and_motion": "F 83%; shifts BeF₄ groups"}, {"frequency_cm-1": 145, "symmetry": "B3g", "area_percent_of_strongest": 28, "kinetic_energy_and_motion": "F 93%; shifts BeF₄ groups"}, {"frequency_cm-1": 147, "symmetry": "B2g", "area_percent_of_strongest": "<1", "kinetic_energy_and_motion": "Ba 94%"}, {"frequency_cm-1": 158, "symmetry": "Ag", "area_percent_of_strongest": 42, "kinetic_energy_and_motion": "F 88%; shifts BeF₄ groups"}, {"frequency_cm-1": 161, "symmetry": "B2g", "area_percent_of_strongest": "<1", "kinetic_energy_and_motion": "F 68%, Ba 26%; shifts BeF₄ groups"}, {"frequency_cm-1": 161, "symmetry": "B1g", "area_percent_of_strongest": "<1", "kinetic_energy_and_motion": "F 96%; turns BeF₄ groups"}, {"frequency_cm-1": 193, "symmetry": "Ag", "area_percent_of_strongest": 17, "kinetic_energy_and_motion": "F 82%; shifts BeF₄ groups"}, {"frequency_cm-1": 194, "symmetry": "B2g", "area_percent_of_strongest": 19, "kinetic_energy_and_motion": "F 92%; shifts BeF₄ groups"}, {"frequency_cm-1": 263, "symmetry": "B2g", "area_percent_of_strongest": 20, "kinetic_energy_and_motion": "F 97%; bends BeF₄ groups"}, {"frequency_cm-1": 263, "symmetry": "Ag", "area_percent_of_strongest": 44, "kinetic_energy_and_motion": "F 100%; bends BeF₄ groups"}, {"frequency_cm-1": 281, "symmetry": "B3g", "area_percent_of_strongest": 9, "kinetic_energy_and_motion": "F 100%; bends BeF₄ groups"}, {"frequency_cm-1": 283, "symmetry": "B1g", "area_percent_of_strongest": 72, "kinetic_energy_and_motion": "F 100%; bends BeF₄ groups"}, {"frequency_cm-1": 386, "symmetry": "B1g", "area_percent_of_strongest": 2, "kinetic_energy_and_motion": "F 94%; bends BeF₄ groups"}, {"frequency_cm-1": 388, "symmetry": "B3g", "area_percent_of_strongest": 1, "kinetic_energy_and_motion": "F 94%; bends BeF₄ groups"}, {"frequency_cm-1": 391, "symmetry": "Ag", "area_percent_of_strongest": 11, "kinetic_energy_and_motion": "F 94%; bends BeF₄ groups"}, {"frequency_cm-1": 392, "symmetry": "B2g", "area_percent_of_strongest": 6, "kinetic_energy_and_motion": "F 93%; bends BeF₄ groups"}, {"frequency_cm-1": 406, "symmetry": "Ag", "area_percent_of_strongest": "<1", "kinetic_energy_and_motion": "F 92%; bends BeF₄ groups"}, {"frequency_cm-1": 428, "symmetry": "B2g", "area_percent_of_strongest": 3, "kinetic_energy_and_motion": "F 95%; bends BeF₄ groups"}, {"frequency_cm-1": 572, "symmetry": "B2g", "area_percent_of_strongest": "<1", "kinetic_energy_and_motion": "F 100%; stretches Be–F symmetrically"}, {"frequency_cm-1": 574, "symmetry": "Ag", "area_percent_of_strongest": 100, "kinetic_energy_and_motion": "F 100%; stretches Be–F symmetrically"}, {"frequency_cm-1": 795, "symmetry": "B1g", "area_percent_of_strongest": 1, "kinetic_energy_and_motion": "Be 84%, F 16%; stretches Be–F antisymmetrically"}, {"frequency_cm-1": 796, "symmetry": "B3g", "area_percent_of_strongest": 3, "kinetic_energy_and_motion": "Be 84%, F 16%; stretches Be–F antisymmetrically"}, {"frequency_cm-1": 820, "symmetry": "Ag", "area_percent_of_strongest": 6, "kinetic_energy_and_motion": "Be 82%, F 18%; stretches Be–F antisymmetrically"}, {"frequency_cm-1": 848, "symmetry": "Ag", "area_percent_of_strongest": 2, "kinetic_energy_and_motion": "Be 82%, F 18%; stretches Be–F antisymmetrically"}, {"frequency_cm-1": 854, "symmetry": "B2g", "area_percent_of_strongest": 4, "kinetic_energy_and_motion": "Be 81%, F 19%; stretches Be–F antisymmetrically"}, {"frequency_cm-1": 873, "symmetry": "B2g", "area_percent_of_strongest": 6, "kinetic_energy_and_motion": "Be 83%, F 17%; stretches Be–F antisymmetrically"}], "optical_modes_by_where_symmetry_allows_them": {"Raman": "11Ag + 7B1g + 11B2g + 7B3g", "infrared": "10B1u + 6B2u + 10B3u", "neither Raman nor infrared": "7Au"}, "mean_electronic_permittivity": 2.21}, "ground_state": {"method": "r²SCAN", "program": "dft", "energy_above_hull_meV_per_atom": 0, "magnetic_order": "none"}, "notes_on_the_results": {"notes": ["Its lines under 50 cm⁻¹ aren't counted among the strongest, in the shares or in the efficiencies. They lie close to the laser's own line, and their areas go nearly as the inverse square of an unsure frequency. As calculated, and in percent of the strongest line above 50 cm⁻¹, those areas are 69 at 35 and 8 at 41 cm⁻¹.", "The line at 283 cm⁻¹ is 72% as strong as the strongest, so the calculation's error could make them change places.", "In the vibration at 574 cm⁻¹, with the largest move of an atom taken as 0.1 Å, the first-order changes of length include +0.10 Å for Be–F (1.53 to 1.56 Å long) and −0.09 to 0.00 Å for Ba–F (2.68 to 3.12 Å long, and changing most at 2.68).", "For the three strongest lines above 50 cm⁻¹, the sites with at least 15% of the kinetic energy are: F3 (48%), F2 (26%) and F1 (26%) in the Ag line at 574 cm⁻¹; F3 (79%) in the B1g line at 283 cm⁻¹; F1 (34%), F3 (34%) and F2 (32%) in the Ag line at 263 cm⁻¹. An element's sites are numbered in the structure's order.", "The polar mode at 21 cm⁻¹ is so soft that a small error in the forces would move it far.", "In its harmonic spectrum, by frozen waves, a mode at Γ or on the zone's boundary is too soft, beside the calculation's noise, to be sure of its frequency or that it's real."]}, "run_times": {"this_property": ["r²SCAN DFPT Γ-point phonons, permittivity and Born charges with their ground state (24 atoms, 36 k-points, further k-points of its own for the field's response): 48 s on 16 vCPUs (AMD EPYC).", "r²SCAN DFPT Raman tensors and χ⁽²⁾ with their ground state (24 atoms, 18 k-points, 36-point k-mesh for the density and further k-points of its own for the field's response): 39 s on 16 vCPUs (Intel Xeon).", "Together these used 23 vCPU-minutes."]}}